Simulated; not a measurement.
{"series": "H beside an impurity on one N site of GaN (at N104) in a stack of Si₃N₄ on the polar faces of GaN, by the impurity", "what_changes": "the impurity", "about": "These values are gathered from the members' own records, and the series may have further members that aren't given here. A pair of members is compared in the methods that have both. The methods disagree on it if two put it in opposite orders, each by more than any stated margin, and it's otherwise too close to tell if one is within that margin. Signs are counted likewise. A percentage is null where the mean size is within the margin. Agreement between methods doesn't show that they're right.", "quantities": [{"quantity": "the binding energy against the free atoms or radicals, in eV, with the Fermi level at mid-gap in GaN", "methods_and_checks": ["Plane-wave PAW DFT, with waves that fade out about a cutoff of 510 eV and end at 561, the one k-point (¼, ¼, ¼) and 0.01 eV of Gaussian smearing. The meta-GGA r²SCAN and the screened hybrid HSE06 each relaxed all the atoms, at a fixed lattice. The learned potential PET-MAD proposed the forms. Each defect is in its lowest held charge, and a group such as OH is whole unless a note says otherwise. A layer's band edges are calculated apart, in the same functional on a k-mesh, and lined up by the potential at its inner atoms. They are the bulk material's, and lack a thin layer's confinement, though a monolayer's are those of the lone sheet. A crystal's have r²SCAN's shift from spin–orbit coupling, which nothing else has, and a glass's lie in the tails of its bands. Against 10 measured activation energies of H₂'s reaction with dangling bonds and of the H's loss, with zero-point terms, HSE06 was 0.35 eV off on average (16% of their size). That missed our marks, but beat predicting no change between like cases. The others' mean misses were: HISS 0.36 eV (17%), r²SCAN 0.39 eV (18%). At the Si and Ge of a channel, its barriers counted from H₂ in the gas were on average 0.33 eV too low (21%), and its energies to free an H atom 0.48 eV too high (18%). Some of the measured barriers count from H₂ dissolved in the oxide, which could move that first error by 0.1 eV (6%) either way. Those are all in Si, SiGe, SiC or SiO₂, and no other material's, passivant's or step's energy was checked. r²SCAN's anharmonic X–H stretches were on average 2.6% from 12 measured ones, some of them on free surfaces. That failed our check, as it did no better between like cases than predicting no change. Against 10 measured levels of dangling bonds at Si and SiC under SiO₂, HSE06 was 0.58 eV off on average (28% of the gap). That failed our check, as it did no better between like cases than predicting no change. On Si its +1/0 levels were on average 0.31 eV too low (28%), and its 0/−1 levels 0.13 eV too high (12%). On SiC those of a C adatom over a second-layer C, which may not be the measured centre, were 2.01 eV too high (62%). On the hollow site, which was tried afterwards, its +1/0 level was 0.43 eV too low (13%), and its 0/−1 level 0.92 eV too high (28%). Against 46 measured levels of main-group defects in bulk crystals, placed in the middle of such stacks' channels, HSE06 gave a value for 43, and was 0.13 eV off on average (7% of the gap). That missed our marks, but beat predicting no change between like cases. Against 24 measured levels of transition metals placed likewise, HSE06 was 0.18 eV off on average (13% of the gap). That passed our check. Against 9 measured levels in insulators, which are less surely assigned, HSE06 gave a value for 7, and was 0.54 eV off on average (8% of the insulator's calculated gap), mostly too low. That missed our marks, but beat predicting no change between like cases. Against 36 measured valence offsets at insulators, HSE06 was 0.73 eV off on average (36% of their size), mostly too low. That missed our marks, but beat predicting no change between like cases. HSE06's isotropic hyperfine couplings were a median of 22% from 9 measured ones. That missed our marks, but beat predicting no change between like cases. For Si₃N₄ on the polar faces of GaN, the HSE06 barrier for holes from amorphous Si₃N₄ into GaN, at its (0001) face, is 0.10 eV (23%) over the median of 4 laboratories' measurements, which span 1.6 eV. For Si₃N₄ on the polar faces of GaN, the HSE06 barrier for holes from GaN into amorphous Si₃N₄, at its (000-1) face, is 0.51 eV (11% of the latter layer's calculated gap) under the median of 2 laboratories' measurements. At the nitride's K centre (a dangling bond on Si with three N behind it), HSE06 had the neutral's spin on that Si, as measured, at 6 of 6 sites, and the measured negative U at 2 of 6 sites (with no value at 1). The mean of its two levels was 1.22 eV too low (27% of the gap). This is no independent check. "], "members": [{"member": "C", "note": "At mid-gap HSE06 has the charge −1 when bare, and 0 with the passivant.", "HSE06": 2.65, "HISS": 2.64, "r²SCAN": 2.53}, {"member": "F", "note": "At mid-gap HSE06 has the charge +2 when bare, and +1 with the passivant.", "HSE06": 1.58, "HISS": 1.65, "r²SCAN": 1.82}, {"member": "O", "note": "At mid-gap HSE06 has the charge +1 when bare, and +2 with the passivant.", "HSE06": 1.24, "HISS": 1.23, "r²SCAN": 1.11}, {"member": "S", "note": "At mid-gap HSE06 has the charge +1 when bare, and +2 with the passivant.", "HSE06": 1.37, "HISS": 1.37, "r²SCAN": 1.24}, {"member": "Si", "note": "At mid-gap HSE06 has the charge +3 when bare, and +2 with the passivant. Bare: In HSE06 these atoms have left their sites in the clean stack, by up to 3.0 Å: in charge +3, +2 and +1, Si293 and Ga120. The energies and levels of such a charge include that rearrangement. Bare: In HSE06's charge +1 the stack has rebonded well beyond the defect, and an atom over 5 Å away has moved by over 1 Å. Its energy and levels include that rearrangement. With the passivant: In HSE06 these atoms have left their sites in the clean stack, by up to 3.0 Å: in charge +4, +3, +2, +1 and 0, Si293 and Ga120. The energies and levels of such a charge include that rearrangement. With the passivant: In charge +4 the atoms ended in different forms in HSE06 and r²SCAN, so part of their difference is one of structure.", "HSE06": 1.75, "HISS": 1.91, "r²SCAN": 1.92}], "agreement": {"margin": 0.05, "all methods": {"on_each_member's_sign": {"agree": 5, "disagree": 0}, "on_each_pair's_order": {"agree": 10, "disagree": 0}}, "HISS against HSE06": {"on_each_member's_sign": {"agree": 5, "disagree": 0}, "on_each_pair's_order": {"agree": 10, "disagree": 0}, "mean_difference": 0.042, "mean_absolute_difference_as_percent_of_the_mean_size": 2.9, "mean_absolute_difference_in_changes_between_members_as_percent_of_their_mean_size": 13.1}, "r²SCAN against HSE06": {"on_each_member's_sign": {"agree": 5, "disagree": 0}, "on_each_pair's_order": {"agree": 10, "disagree": 0}, "mean_difference": 0.006, "mean_absolute_difference_as_percent_of_the_mean_size": 9.2, "mean_absolute_difference_in_changes_between_members_as_percent_of_their_mean_size": 32.5}}}, {"quantity": "the energy that passivation takes up, in eV, with atoms exchanged with their elements and the Fermi level at mid-gap in GaN", "methods_and_checks": ["Plane-wave PAW DFT, with waves that fade out about a cutoff of 510 eV and end at 561, the one k-point (¼, ¼, ¼) and 0.01 eV of Gaussian smearing. The meta-GGA r²SCAN and the screened hybrid HSE06 each relaxed all the atoms, at a fixed lattice. The learned potential PET-MAD proposed the forms. Each defect is in its lowest held charge, and a group such as OH is whole unless a note says otherwise. A layer's band edges are calculated apart, in the same functional on a k-mesh, and lined up by the potential at its inner atoms. They are the bulk material's, and lack a thin layer's confinement, though a monolayer's are those of the lone sheet. A crystal's have r²SCAN's shift from spin–orbit coupling, which nothing else has, and a glass's lie in the tails of its bands. Against 10 measured activation energies of H₂'s reaction with dangling bonds and of the H's loss, with zero-point terms, HSE06 was 0.35 eV off on average (16% of their size). That missed our marks, but beat predicting no change between like cases. The others' mean misses were: HISS 0.36 eV (17%), r²SCAN 0.39 eV (18%). At the Si and Ge of a channel, its barriers counted from H₂ in the gas were on average 0.33 eV too low (21%), and its energies to free an H atom 0.48 eV too high (18%). Some of the measured barriers count from H₂ dissolved in the oxide, which could move that first error by 0.1 eV (6%) either way. Those are all in Si, SiGe, SiC or SiO₂, and no other material's, passivant's or step's energy was checked. r²SCAN's anharmonic X–H stretches were on average 2.6% from 12 measured ones, some of them on free surfaces. That failed our check, as it did no better between like cases than predicting no change. Against 10 measured levels of dangling bonds at Si and SiC under SiO₂, HSE06 was 0.58 eV off on average (28% of the gap). That failed our check, as it did no better between like cases than predicting no change. On Si its +1/0 levels were on average 0.31 eV too low (28%), and its 0/−1 levels 0.13 eV too high (12%). On SiC those of a C adatom over a second-layer C, which may not be the measured centre, were 2.01 eV too high (62%). On the hollow site, which was tried afterwards, its +1/0 level was 0.43 eV too low (13%), and its 0/−1 level 0.92 eV too high (28%). Against 46 measured levels of main-group defects in bulk crystals, placed in the middle of such stacks' channels, HSE06 gave a value for 43, and was 0.13 eV off on average (7% of the gap). That missed our marks, but beat predicting no change between like cases. Against 24 measured levels of transition metals placed likewise, HSE06 was 0.18 eV off on average (13% of the gap). That passed our check. Against 9 measured levels in insulators, which are less surely assigned, HSE06 gave a value for 7, and was 0.54 eV off on average (8% of the insulator's calculated gap), mostly too low. That missed our marks, but beat predicting no change between like cases. Against 36 measured valence offsets at insulators, HSE06 was 0.73 eV off on average (36% of their size), mostly too low. That missed our marks, but beat predicting no change between like cases. HSE06's isotropic hyperfine couplings were a median of 22% from 9 measured ones. That missed our marks, but beat predicting no change between like cases. For Si₃N₄ on the polar faces of GaN, the HSE06 barrier for holes from amorphous Si₃N₄ into GaN, at its (0001) face, is 0.10 eV (23%) over the median of 4 laboratories' measurements, which span 1.6 eV. For Si₃N₄ on the polar faces of GaN, the HSE06 barrier for holes from GaN into amorphous Si₃N₄, at its (000-1) face, is 0.51 eV (11% of the latter layer's calculated gap) under the median of 2 laboratories' measurements. At the nitride's K centre (a dangling bond on Si with three N behind it), HSE06 had the neutral's spin on that Si, as measured, at 6 of 6 sites, and the measured negative U at 2 of 6 sites (with no value at 1). The mean of its two levels was 1.22 eV too low (27% of the gap). This is no independent check. "], "members": [{"member": "C", "note": "At mid-gap HSE06 has the charge −1 when bare, and 0 with the passivant.", "HSE06": -0.38, "HISS": -0.38, "r²SCAN": -0.2}, {"member": "F", "note": "At mid-gap HSE06 has the charge +2 when bare, and +1 with the passivant.", "HSE06": 0.69, "HISS": 0.61, "r²SCAN": 0.51}, {"member": "O", "note": "At mid-gap HSE06 has the charge +1 when bare, and +2 with the passivant.", "HSE06": 1.03, "HISS": 1.03, "r²SCAN": 1.22}, {"member": "S", "note": "At mid-gap HSE06 has the charge +1 when bare, and +2 with the passivant.", "HSE06": 0.9, "HISS": 0.89, "r²SCAN": 1.1}, {"member": "Si", "note": "At mid-gap HSE06 has the charge +3 when bare, and +2 with the passivant. Bare: In HSE06 these atoms have left their sites in the clean stack, by up to 3.0 Å: in charge +3, +2 and +1, Si293 and Ga120. The energies and levels of such a charge include that rearrangement. Bare: In HSE06's charge +1 the stack has rebonded well beyond the defect, and an atom over 5 Å away has moved by over 1 Å. Its energy and levels include that rearrangement. With the passivant: In HSE06 these atoms have left their sites in the clean stack, by up to 3.0 Å: in charge +4, +3, +2, +1 and 0, Si293 and Ga120. The energies and levels of such a charge include that rearrangement. With the passivant: In charge +4 the atoms ended in different forms in HSE06 and r²SCAN, so part of their difference is one of structure.", "HSE06": 0.52, "HISS": 0.35, "r²SCAN": 0.42}], "agreement": {"margin": 0.05, "all methods": {"on_each_member's_sign": {"agree": 5, "disagree": 0}, "on_each_pair's_order": {"agree": 10, "disagree": 0}}, "HISS against HSE06": {"on_each_member's_sign": {"agree": 5, "disagree": 0}, "on_each_pair's_order": {"agree": 10, "disagree": 0}, "mean_difference": -0.052, "mean_absolute_difference_as_percent_of_the_mean_size": 7.4, "mean_absolute_difference_in_changes_between_members_as_percent_of_their_mean_size": 13.1}, "r²SCAN against HSE06": {"on_each_member's_sign": {"agree": 5, "disagree": 0}, "on_each_pair's_order": {"agree": 10, "disagree": 0}, "mean_difference": 0.058, "mean_absolute_difference_as_percent_of_the_mean_size": 24.1, "mean_absolute_difference_in_changes_between_members_as_percent_of_their_mean_size": 32.8}}}, {"quantity": "the level +3/+2 with the passivant, in eV over the valence edge of GaN", "methods_and_checks": ["Plane-wave PAW DFT, with waves that fade out about a cutoff of 510 eV and end at 561, the one k-point (¼, ¼, ¼) and 0.01 eV of Gaussian smearing. The meta-GGA r²SCAN and the screened hybrid HSE06 each relaxed all the atoms, at a fixed lattice. The learned potential PET-MAD proposed the forms. Each defect is in its lowest held charge, and a group such as OH is whole unless a note says otherwise. A layer's band edges are calculated apart, in the same functional on a k-mesh, and lined up by the potential at its inner atoms. They are the bulk material's, and lack a thin layer's confinement, though a monolayer's are those of the lone sheet. A crystal's have r²SCAN's shift from spin–orbit coupling, which nothing else has, and a glass's lie in the tails of its bands. Against 10 measured activation energies of H₂'s reaction with dangling bonds and of the H's loss, with zero-point terms, HSE06 was 0.35 eV off on average (16% of their size). That missed our marks, but beat predicting no change between like cases. The others' mean misses were: HISS 0.36 eV (17%), r²SCAN 0.39 eV (18%). At the Si and Ge of a channel, its barriers counted from H₂ in the gas were on average 0.33 eV too low (21%), and its energies to free an H atom 0.48 eV too high (18%). Some of the measured barriers count from H₂ dissolved in the oxide, which could move that first error by 0.1 eV (6%) either way. Those are all in Si, SiGe, SiC or SiO₂, and no other material's, passivant's or step's energy was checked. r²SCAN's anharmonic X–H stretches were on average 2.6% from 12 measured ones, some of them on free surfaces. That failed our check, as it did no better between like cases than predicting no change. Against 10 measured levels of dangling bonds at Si and SiC under SiO₂, HSE06 was 0.58 eV off on average (28% of the gap). That failed our check, as it did no better between like cases than predicting no change. On Si its +1/0 levels were on average 0.31 eV too low (28%), and its 0/−1 levels 0.13 eV too high (12%). On SiC those of a C adatom over a second-layer C, which may not be the measured centre, were 2.01 eV too high (62%). On the hollow site, which was tried afterwards, its +1/0 level was 0.43 eV too low (13%), and its 0/−1 level 0.92 eV too high (28%). Against 46 measured levels of main-group defects in bulk crystals, placed in the middle of such stacks' channels, HSE06 gave a value for 43, and was 0.13 eV off on average (7% of the gap). That missed our marks, but beat predicting no change between like cases. Against 24 measured levels of transition metals placed likewise, HSE06 was 0.18 eV off on average (13% of the gap). That passed our check. Against 9 measured levels in insulators, which are less surely assigned, HSE06 gave a value for 7, and was 0.54 eV off on average (8% of the insulator's calculated gap), mostly too low. That missed our marks, but beat predicting no change between like cases. Against 36 measured valence offsets at insulators, HSE06 was 0.73 eV off on average (36% of their size), mostly too low. That missed our marks, but beat predicting no change between like cases. HSE06's isotropic hyperfine couplings were a median of 22% from 9 measured ones. That missed our marks, but beat predicting no change between like cases. For Si₃N₄ on the polar faces of GaN, the HSE06 barrier for holes from amorphous Si₃N₄ into GaN, at its (0001) face, is 0.10 eV (23%) over the median of 4 laboratories' measurements, which span 1.6 eV. For Si₃N₄ on the polar faces of GaN, the HSE06 barrier for holes from GaN into amorphous Si₃N₄, at its (000-1) face, is 0.51 eV (11% of the latter layer's calculated gap) under the median of 2 laboratories' measurements. At the nitride's K centre (a dangling bond on Si with three N behind it), HSE06 had the neutral's spin on that Si, as measured, at 6 of 6 sites, and the measured negative U at 2 of 6 sites (with no value at 1). The mean of its two levels was 1.22 eV too low (27% of the gap). This is no independent check. "], "members": [{"member": "F", "note": "In HSE06 these two charges are never the lowest together.", "HSE06": 2.34, "HISS": 2.79, "TASK": 2.06, "r²SCAN": 1.73}, {"member": "Si", "note": "Bare: In HSE06 these atoms have left their sites in the clean stack, by up to 3.0 Å: in charge +3, +2 and +1, Si293 and Ga120. The energies and levels of such a charge include that rearrangement. Bare: In HSE06's charge +1 the stack has rebonded well beyond the defect, and an atom over 5 Å away has moved by over 1 Å. Its energy and levels include that rearrangement. With the passivant: In HSE06 these atoms have left their sites in the clean stack, by up to 3.0 Å: in charge +4, +3, +2, +1 and 0, Si293 and Ga120. The energies and levels of such a charge include that rearrangement. With the passivant: In charge +4 the atoms ended in different forms in HSE06 and r²SCAN, so part of their difference is one of structure.", "HSE06": 1.45, "HISS": 1.79, "TASK": 1.06, "r²SCAN": 0.93}], "agreement": {"margin": 0.05, "HISS against HSE06": {"on_each_member's_sign": {"agree": 2, "disagree": 0}, "on_each_pair's_order": {"agree": 1, "disagree": 0}, "mean_difference": 0.395, "mean_absolute_difference_as_percent_of_the_mean_size": 20.8, "mean_absolute_difference_in_changes_between_members_as_percent_of_their_mean_size": 12.4}, "TASK against HSE06": {"on_each_member's_sign": {"agree": 2, "disagree": 0}, "on_each_pair's_order": {"agree": 1, "disagree": 0}, "mean_difference": -0.335, "mean_absolute_difference_as_percent_of_the_mean_size": 17.7, "mean_absolute_difference_in_changes_between_members_as_percent_of_their_mean_size": 12.4}, "r²SCAN against HSE06": {"on_each_member's_sign": {"agree": 2, "disagree": 0}, "on_each_pair's_order": {"agree": 1, "disagree": 0}, "mean_difference": -0.565, "mean_absolute_difference_as_percent_of_the_mean_size": 29.8, "mean_absolute_difference_in_changes_between_members_as_percent_of_their_mean_size": 10.1}}}, {"quantity": "the level +2/+1 with the passivant, in eV over the valence edge of GaN", "methods_and_checks": ["Plane-wave PAW DFT, with waves that fade out about a cutoff of 510 eV and end at 561, the one k-point (¼, ¼, ¼) and 0.01 eV of Gaussian smearing. The meta-GGA r²SCAN and the screened hybrid HSE06 each relaxed all the atoms, at a fixed lattice. The learned potential PET-MAD proposed the forms. Each defect is in its lowest held charge, and a group such as OH is whole unless a note says otherwise. A layer's band edges are calculated apart, in the same functional on a k-mesh, and lined up by the potential at its inner atoms. They are the bulk material's, and lack a thin layer's confinement, though a monolayer's are those of the lone sheet. A crystal's have r²SCAN's shift from spin–orbit coupling, which nothing else has, and a glass's lie in the tails of its bands. Against 10 measured activation energies of H₂'s reaction with dangling bonds and of the H's loss, with zero-point terms, HSE06 was 0.35 eV off on average (16% of their size). That missed our marks, but beat predicting no change between like cases. The others' mean misses were: HISS 0.36 eV (17%), r²SCAN 0.39 eV (18%). At the Si and Ge of a channel, its barriers counted from H₂ in the gas were on average 0.33 eV too low (21%), and its energies to free an H atom 0.48 eV too high (18%). Some of the measured barriers count from H₂ dissolved in the oxide, which could move that first error by 0.1 eV (6%) either way. Those are all in Si, SiGe, SiC or SiO₂, and no other material's, passivant's or step's energy was checked. r²SCAN's anharmonic X–H stretches were on average 2.6% from 12 measured ones, some of them on free surfaces. That failed our check, as it did no better between like cases than predicting no change. Against 10 measured levels of dangling bonds at Si and SiC under SiO₂, HSE06 was 0.58 eV off on average (28% of the gap). That failed our check, as it did no better between like cases than predicting no change. On Si its +1/0 levels were on average 0.31 eV too low (28%), and its 0/−1 levels 0.13 eV too high (12%). On SiC those of a C adatom over a second-layer C, which may not be the measured centre, were 2.01 eV too high (62%). On the hollow site, which was tried afterwards, its +1/0 level was 0.43 eV too low (13%), and its 0/−1 level 0.92 eV too high (28%). Against 46 measured levels of main-group defects in bulk crystals, placed in the middle of such stacks' channels, HSE06 gave a value for 43, and was 0.13 eV off on average (7% of the gap). That missed our marks, but beat predicting no change between like cases. Against 24 measured levels of transition metals placed likewise, HSE06 was 0.18 eV off on average (13% of the gap). That passed our check. Against 9 measured levels in insulators, which are less surely assigned, HSE06 gave a value for 7, and was 0.54 eV off on average (8% of the insulator's calculated gap), mostly too low. That missed our marks, but beat predicting no change between like cases. Against 36 measured valence offsets at insulators, HSE06 was 0.73 eV off on average (36% of their size), mostly too low. That missed our marks, but beat predicting no change between like cases. HSE06's isotropic hyperfine couplings were a median of 22% from 9 measured ones. That missed our marks, but beat predicting no change between like cases. For Si₃N₄ on the polar faces of GaN, the HSE06 barrier for holes from amorphous Si₃N₄ into GaN, at its (0001) face, is 0.10 eV (23%) over the median of 4 laboratories' measurements, which span 1.6 eV. For Si₃N₄ on the polar faces of GaN, the HSE06 barrier for holes from GaN into amorphous Si₃N₄, at its (000-1) face, is 0.51 eV (11% of the latter layer's calculated gap) under the median of 2 laboratories' measurements. At the nitride's K centre (a dangling bond on Si with three N behind it), HSE06 had the neutral's spin on that Si, as measured, at 6 of 6 sites, and the measured negative U at 2 of 6 sites (with no value at 1). The mean of its two levels was 1.22 eV too low (27% of the gap). This is no independent check. "], "members": [{"member": "F", "note": "In HSE06 these two charges are never the lowest together.", "HSE06": 0.29, "HISS": 0.6, "TASK": -0.38, "r²SCAN": -0.32}, {"member": "S", "note": "In HSE06 these two charges are never the lowest together.", "HSE06": 3.21, "HISS": 3.73, "TASK": 2.89, "r²SCAN": 2.52}, {"member": "Si", "note": "Bare: In HSE06 these atoms have left their sites in the clean stack, by up to 3.0 Å: in charge +3, +2 and +1, Si293 and Ga120. The energies and levels of such a charge include that rearrangement. Bare: In HSE06's charge +1 the stack has rebonded well beyond the defect, and an atom over 5 Å away has moved by over 1 Å. Its energy and levels include that rearrangement. With the passivant: In HSE06 these atoms have left their sites in the clean stack, by up to 3.0 Å: in charge +4, +3, +2, +1 and 0, Si293 and Ga120. The energies and levels of such a charge include that rearrangement. With the passivant: In charge +4 the atoms ended in different forms in HSE06 and r²SCAN, so part of their difference is one of structure.", "HSE06": 2.22, "HISS": 2.7, "TASK": 1.81, "r²SCAN": 1.6}], "agreement": {"margin": 0.05, "HISS against HSE06": {"on_each_member's_sign": {"agree": 3, "disagree": 0}, "on_each_pair's_order": {"agree": 3, "disagree": 0}, "mean_difference": 0.437, "mean_absolute_difference_as_percent_of_the_mean_size": 22.9, "mean_absolute_difference_in_changes_between_members_as_percent_of_their_mean_size": 7.2}, "TASK against HSE06": {"on_each_member's_sign": {"agree": 2, "disagree": 1}, "on_each_pair's_order": {"agree": 3, "disagree": 0}, "mean_difference": -0.467, "mean_absolute_difference_as_percent_of_the_mean_size": 24.5, "mean_absolute_difference_in_changes_between_members_as_percent_of_their_mean_size": 12.0}, "r²SCAN against HSE06": {"on_each_member's_sign": {"agree": 2, "disagree": 1}, "on_each_pair's_order": {"agree": 3, "disagree": 0}, "mean_difference": -0.64, "mean_absolute_difference_as_percent_of_the_mean_size": 33.6, "mean_absolute_difference_in_changes_between_members_as_percent_of_their_mean_size": 2.7}}}, {"quantity": "the level +2/0 with the passivant, in eV over the valence edge of GaN", "methods_and_checks": ["Plane-wave PAW DFT, with waves that fade out about a cutoff of 510 eV and end at 561, the one k-point (¼, ¼, ¼) and 0.01 eV of Gaussian smearing. The meta-GGA r²SCAN and the screened hybrid HSE06 each relaxed all the atoms, at a fixed lattice. The learned potential PET-MAD proposed the forms. Each defect is in its lowest held charge, and a group such as OH is whole unless a note says otherwise. A layer's band edges are calculated apart, in the same functional on a k-mesh, and lined up by the potential at its inner atoms. They are the bulk material's, and lack a thin layer's confinement, though a monolayer's are those of the lone sheet. A crystal's have r²SCAN's shift from spin–orbit coupling, which nothing else has, and a glass's lie in the tails of its bands. Against 10 measured activation energies of H₂'s reaction with dangling bonds and of the H's loss, with zero-point terms, HSE06 was 0.35 eV off on average (16% of their size). That missed our marks, but beat predicting no change between like cases. The others' mean misses were: HISS 0.36 eV (17%), r²SCAN 0.39 eV (18%). At the Si and Ge of a channel, its barriers counted from H₂ in the gas were on average 0.33 eV too low (21%), and its energies to free an H atom 0.48 eV too high (18%). Some of the measured barriers count from H₂ dissolved in the oxide, which could move that first error by 0.1 eV (6%) either way. Those are all in Si, SiGe, SiC or SiO₂, and no other material's, passivant's or step's energy was checked. r²SCAN's anharmonic X–H stretches were on average 2.6% from 12 measured ones, some of them on free surfaces. That failed our check, as it did no better between like cases than predicting no change. Against 10 measured levels of dangling bonds at Si and SiC under SiO₂, HSE06 was 0.58 eV off on average (28% of the gap). That failed our check, as it did no better between like cases than predicting no change. On Si its +1/0 levels were on average 0.31 eV too low (28%), and its 0/−1 levels 0.13 eV too high (12%). On SiC those of a C adatom over a second-layer C, which may not be the measured centre, were 2.01 eV too high (62%). On the hollow site, which was tried afterwards, its +1/0 level was 0.43 eV too low (13%), and its 0/−1 level 0.92 eV too high (28%). Against 46 measured levels of main-group defects in bulk crystals, placed in the middle of such stacks' channels, HSE06 gave a value for 43, and was 0.13 eV off on average (7% of the gap). That missed our marks, but beat predicting no change between like cases. Against 24 measured levels of transition metals placed likewise, HSE06 was 0.18 eV off on average (13% of the gap). That passed our check. Against 9 measured levels in insulators, which are less surely assigned, HSE06 gave a value for 7, and was 0.54 eV off on average (8% of the insulator's calculated gap), mostly too low. That missed our marks, but beat predicting no change between like cases. Against 36 measured valence offsets at insulators, HSE06 was 0.73 eV off on average (36% of their size), mostly too low. That missed our marks, but beat predicting no change between like cases. HSE06's isotropic hyperfine couplings were a median of 22% from 9 measured ones. That missed our marks, but beat predicting no change between like cases. For Si₃N₄ on the polar faces of GaN, the HSE06 barrier for holes from amorphous Si₃N₄ into GaN, at its (0001) face, is 0.10 eV (23%) over the median of 4 laboratories' measurements, which span 1.6 eV. For Si₃N₄ on the polar faces of GaN, the HSE06 barrier for holes from GaN into amorphous Si₃N₄, at its (000-1) face, is 0.51 eV (11% of the latter layer's calculated gap) under the median of 2 laboratories' measurements. At the nitride's K centre (a dangling bond on Si with three N behind it), HSE06 had the neutral's spin on that Si, as measured, at 6 of 6 sites, and the measured negative U at 2 of 6 sites (with no value at 1). The mean of its two levels was 1.22 eV too low (27% of the gap). This is no independent check. "], "members": [{"member": "O", "HSE06": 2.13, "HISS": 2.51, "TASK": 1.69, "r²SCAN": 1.53}, {"member": "S", "HSE06": 2.64, "HISS": 3.12, "TASK": 2.18, "r²SCAN": 2.03}], "agreement": {"margin": 0.05, "HISS against HSE06": {"on_each_member's_sign": {"agree": 2, "disagree": 0}, "on_each_pair's_order": {"agree": 1, "disagree": 0}, "mean_difference": 0.43, "mean_absolute_difference_as_percent_of_the_mean_size": 18.0, "mean_absolute_difference_in_changes_between_members_as_percent_of_their_mean_size": 19.6}, "TASK against HSE06": {"on_each_member's_sign": {"agree": 2, "disagree": 0}, "on_each_pair's_order": {"agree": 1, "disagree": 0}, "mean_difference": -0.45, "mean_absolute_difference_as_percent_of_the_mean_size": 18.9, "mean_absolute_difference_in_changes_between_members_as_percent_of_their_mean_size": 3.9}, "r²SCAN against HSE06": {"on_each_member's_sign": {"agree": 2, "disagree": 0}, "on_each_pair's_order": {"agree": 1, "disagree": 0}, "mean_difference": -0.605, "mean_absolute_difference_as_percent_of_the_mean_size": 25.4, "mean_absolute_difference_in_changes_between_members_as_percent_of_their_mean_size": 2.0}}}, {"quantity": "the level +1/0 with the passivant, in eV over the valence edge of GaN", "methods_and_checks": ["Plane-wave PAW DFT, with waves that fade out about a cutoff of 510 eV and end at 561, the one k-point (¼, ¼, ¼) and 0.01 eV of Gaussian smearing. The meta-GGA r²SCAN and the screened hybrid HSE06 each relaxed all the atoms, at a fixed lattice. The learned potential PET-MAD proposed the forms. Each defect is in its lowest held charge, and a group such as OH is whole unless a note says otherwise. A layer's band edges are calculated apart, in the same functional on a k-mesh, and lined up by the potential at its inner atoms. They are the bulk material's, and lack a thin layer's confinement, though a monolayer's are those of the lone sheet. A crystal's have r²SCAN's shift from spin–orbit coupling, which nothing else has, and a glass's lie in the tails of its bands. Against 10 measured activation energies of H₂'s reaction with dangling bonds and of the H's loss, with zero-point terms, HSE06 was 0.35 eV off on average (16% of their size). That missed our marks, but beat predicting no change between like cases. The others' mean misses were: HISS 0.36 eV (17%), r²SCAN 0.39 eV (18%). At the Si and Ge of a channel, its barriers counted from H₂ in the gas were on average 0.33 eV too low (21%), and its energies to free an H atom 0.48 eV too high (18%). Some of the measured barriers count from H₂ dissolved in the oxide, which could move that first error by 0.1 eV (6%) either way. Those are all in Si, SiGe, SiC or SiO₂, and no other material's, passivant's or step's energy was checked. r²SCAN's anharmonic X–H stretches were on average 2.6% from 12 measured ones, some of them on free surfaces. That failed our check, as it did no better between like cases than predicting no change. Against 10 measured levels of dangling bonds at Si and SiC under SiO₂, HSE06 was 0.58 eV off on average (28% of the gap). That failed our check, as it did no better between like cases than predicting no change. On Si its +1/0 levels were on average 0.31 eV too low (28%), and its 0/−1 levels 0.13 eV too high (12%). On SiC those of a C adatom over a second-layer C, which may not be the measured centre, were 2.01 eV too high (62%). On the hollow site, which was tried afterwards, its +1/0 level was 0.43 eV too low (13%), and its 0/−1 level 0.92 eV too high (28%). Against 46 measured levels of main-group defects in bulk crystals, placed in the middle of such stacks' channels, HSE06 gave a value for 43, and was 0.13 eV off on average (7% of the gap). That missed our marks, but beat predicting no change between like cases. Against 24 measured levels of transition metals placed likewise, HSE06 was 0.18 eV off on average (13% of the gap). That passed our check. Against 9 measured levels in insulators, which are less surely assigned, HSE06 gave a value for 7, and was 0.54 eV off on average (8% of the insulator's calculated gap), mostly too low. That missed our marks, but beat predicting no change between like cases. Against 36 measured valence offsets at insulators, HSE06 was 0.73 eV off on average (36% of their size), mostly too low. That missed our marks, but beat predicting no change between like cases. HSE06's isotropic hyperfine couplings were a median of 22% from 9 measured ones. That missed our marks, but beat predicting no change between like cases. For Si₃N₄ on the polar faces of GaN, the HSE06 barrier for holes from amorphous Si₃N₄ into GaN, at its (0001) face, is 0.10 eV (23%) over the median of 4 laboratories' measurements, which span 1.6 eV. For Si₃N₄ on the polar faces of GaN, the HSE06 barrier for holes from GaN into amorphous Si₃N₄, at its (000-1) face, is 0.51 eV (11% of the latter layer's calculated gap) under the median of 2 laboratories' measurements. At the nitride's K centre (a dangling bond on Si with three N behind it), HSE06 had the neutral's spin on that Si, as measured, at 6 of 6 sites, and the measured negative U at 2 of 6 sites (with no value at 1). The mean of its two levels was 1.22 eV too low (27% of the gap). This is no independent check. "], "members": [{"member": "S", "note": "In HSE06 these two charges are never the lowest together.", "HSE06": 2.08, "HISS": 2.52, "TASK": 1.47, "r²SCAN": 1.53}, {"member": "Si", "note": "Bare: In HSE06 these atoms have left their sites in the clean stack, by up to 3.0 Å: in charge +3, +2 and +1, Si293 and Ga120. The energies and levels of such a charge include that rearrangement. Bare: In HSE06's charge +1 the stack has rebonded well beyond the defect, and an atom over 5 Å away has moved by over 1 Å. Its energy and levels include that rearrangement. With the passivant: In HSE06 these atoms have left their sites in the clean stack, by up to 3.0 Å: in charge +4, +3, +2, +1 and 0, Si293 and Ga120. The energies and levels of such a charge include that rearrangement. With the passivant: In charge +4 the atoms ended in different forms in HSE06 and r²SCAN, so part of their difference is one of structure.", "HSE06": 2.42, "HISS": 2.9, "TASK": 2.0, "r²SCAN": 1.88}], "agreement": {"margin": 0.05, "HISS against HSE06": {"on_each_member's_sign": {"agree": 2, "disagree": 0}, "on_each_pair's_order": {"agree": 1, "disagree": 0}, "mean_difference": 0.46, "mean_absolute_difference_as_percent_of_the_mean_size": 20.4, "mean_absolute_difference_in_changes_between_members_as_percent_of_their_mean_size": 11.8}, "TASK against HSE06": {"on_each_member's_sign": {"agree": 2, "disagree": 0}, "on_each_pair's_order": {"agree": 1, "disagree": 0}, "mean_difference": -0.515, "mean_absolute_difference_as_percent_of_the_mean_size": 22.9, "mean_absolute_difference_in_changes_between_members_as_percent_of_their_mean_size": 55.9}, "r²SCAN against HSE06": {"on_each_member's_sign": {"agree": 2, "disagree": 0}, "on_each_pair's_order": {"agree": 1, "disagree": 0}, "mean_difference": -0.545, "mean_absolute_difference_as_percent_of_the_mean_size": 24.2, "mean_absolute_difference_in_changes_between_members_as_percent_of_their_mean_size": 2.9}}}]}